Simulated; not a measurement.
{"series": "A film of tetragonal (P4mm) BaTiO₃ (001), 17 cation planes thick, ending in BaO, at −1% strain, between two like electrodes", "what_changes": "both electrodes", "about": "These values are gathered from the members' own records, and the series may have further members that aren't given here. A pair of members is compared in the methods that have both. The methods disagree on it if two put it in opposite orders, each by more than any stated margin, and it's otherwise too close to tell if one is within that margin. Signs are counted likewise. A percentage is null where the mean size is within the margin. Agreement between methods doesn't show that they're right.", "quantities": [{"quantity": "the electron barrier at the top electrode, with the polarisation pointing towards it, with HSE06's band edges, in eV", "methods_and_checks": ["Each is a shorted, periodic stack at 0 K, relaxed in r²SCAN+rVV10 in VASP from one domain, with interfaces that the learned potential PET-MAD proposed. The other methods are single points on that structure. The electrodes are strained onto the film, by amounts and in cells that can differ between members. An alloy is one ordered arrangement. A stack with an electrode of pure Fe, Co or Ni has collinear spin, and any other has no spin, even if it's magnetic. A barrier is the distance from the Fermi level to the film's band edge, extrapolated to its outermost cations along the straight line of the electrostatic potential at its middle's atoms, whose slope is the field. In a polar (001) fluorite that line is fitted with a tail from each face, which falls to 31% a plane, so its field is the one that the middle would have without the faces' distortions. The values with HSE06's edges are r²SCAN+rVV10's, moved by HSE06's shift of the edge in the film's bulk, so for one bulk their changes are r²SCAN+rVV10's own. These ideal interfaces miss our marks against measured ones, which are rough, oxidised and full of defects. Our 52 barriers with HSE06's edges are a mean of 0.6 eV (28%) off, counting three that we couldn't calculate as wholly wrong, and their changes between electrodes 0.47 eV (94%), with 71% of signs right. In GaN the Fermi level always came out too near the valence band, by up to 1.2 eV. In our own tests, HSE06 in the whole stack differed from its edges alone by a mean of 0.15 eV, and by up to 0.7 (25%). An electrode twice as thick moved two stacks' barriers by up to 0.07 eV (3%), and Quantum ESPRESSO matched VASP's PBEsol barriers to a mean of 0.01 eV (under 1%). Faces of nearly the same energy can have very different barriers, and the search can miss a lower one. Between HfO₂, Hf₀.₅Zr₀.₅O₂ and ZrO₂ on one electrode, beyond the usual shift between those films, 30% of the barriers differed by over 0.25 eV (14% of their mean), and the worst by 2.5 eV, which can reverse the change on switching. So such a difference may come from the face that was found, and not from the film or electrode."], "members": [{"member": "Pt(001)", "note": "Its cell has 15 Å², with an electrode strained by up to 0%.", "HSE06's edges on r²SCAN+rVV10's line-up": 1.36}, {"member": "RuO₂-ended SrRuO₃(001)", "note": "Its cell has 15 Å², with an electrode strained by up to 0%. It has doubts on spin and carriers that may spill into the film in r²SCAN+rVV10.", "HSE06's edges on r²SCAN+rVV10's line-up": 0.59}]}, {"quantity": "the electron barrier at the top electrode, with the polarisation pointing towards it, in eV", "methods_and_checks": ["Each is a shorted, periodic stack at 0 K, relaxed in r²SCAN+rVV10 in VASP from one domain, with interfaces that the learned potential PET-MAD proposed. The other methods are single points on that structure. The electrodes are strained onto the film, by amounts and in cells that can differ between members. An alloy is one ordered arrangement. A stack with an electrode of pure Fe, Co or Ni has collinear spin, and any other has no spin, even if it's magnetic. A barrier is the distance from the Fermi level to the film's band edge, extrapolated to its outermost cations along the straight line of the electrostatic potential at its middle's atoms, whose slope is the field. In a polar (001) fluorite that line is fitted with a tail from each face, which falls to 31% a plane, so its field is the one that the middle would have without the faces' distortions. These ideal interfaces miss our marks against measured ones, which are rough, oxidised and full of defects. Our 52 barriers with HSE06's edges are a mean of 0.6 eV (28%) off, counting three that we couldn't calculate as wholly wrong, and their changes between electrodes 0.47 eV (94%), with 71% of signs right. In GaN the Fermi level always came out too near the valence band, by up to 1.2 eV. In our own tests, HSE06 in the whole stack differed from its edges alone by a mean of 0.15 eV, and by up to 0.7 (25%). An electrode twice as thick moved two stacks' barriers by up to 0.07 eV (3%), and Quantum ESPRESSO matched VASP's PBEsol barriers to a mean of 0.01 eV (under 1%). Faces of nearly the same energy can have very different barriers, and the search can miss a lower one. Between HfO₂, Hf₀.₅Zr₀.₅O₂ and ZrO₂ on one electrode, beyond the usual shift between those films, 30% of the barriers differed by over 0.25 eV (14% of their mean), and the worst by 2.5 eV, which can reverse the change on switching. So such a difference may come from the face that was found, and not from the film or electrode."], "members": [{"member": "Pt(001)", "note": "Its cell has 15 Å², with an electrode strained by up to 0%.", "r²SCAN+rVV10": 0.96, "PBEsol": 0.79, "LDA": 0.69, "RPBE": 0.81, "TASK": 1.16}, {"member": "RuO₂-ended SrRuO₃(001)", "note": "Its cell has 15 Å², with an electrode strained by up to 0%. It has doubts on spin and carriers that may spill into the film in r²SCAN+rVV10.", "r²SCAN+rVV10": 0.19, "PBEsol": -0.02, "LDA": -0.06, "RPBE": 0.03, "TASK": 0.3}], "agreement": {"margin": 0.05, "all methods": {"on_each_member's_sign": {"agree": 1, "disagree": 1}, "on_each_pair's_order": {"agree": 1, "disagree": 0}}, "PBEsol against r²SCAN+rVV10": {"on_each_member's_sign": {"agree": 1, "disagree": 0, "too_close_to_tell": 1}, "on_each_pair's_order": {"agree": 1, "disagree": 0}, "mean_difference": -0.19, "mean_absolute_difference_as_percent_of_the_mean_size": 33.0, "mean_absolute_difference_in_changes_between_members_as_percent_of_their_mean_size": 5.2}, "LDA against r²SCAN+rVV10": {"on_each_member's_sign": {"agree": 1, "disagree": 1}, "on_each_pair's_order": {"agree": 1, "disagree": 0}, "mean_difference": -0.26, "mean_absolute_difference_as_percent_of_the_mean_size": 45.2, "mean_absolute_difference_in_changes_between_members_as_percent_of_their_mean_size": 2.6}, "RPBE against r²SCAN+rVV10": {"on_each_member's_sign": {"agree": 1, "disagree": 0, "too_close_to_tell": 1}, "on_each_pair's_order": {"agree": 1, "disagree": 0}, "mean_difference": -0.155, "mean_absolute_difference_as_percent_of_the_mean_size": 27.0, "mean_absolute_difference_in_changes_between_members_as_percent_of_their_mean_size": 1.3}, "TASK against r²SCAN+rVV10": {"on_each_member's_sign": {"agree": 2, "disagree": 0}, "on_each_pair's_order": {"agree": 1, "disagree": 0}, "mean_difference": 0.155, "mean_absolute_difference_as_percent_of_the_mean_size": 27.0, "mean_absolute_difference_in_changes_between_members_as_percent_of_their_mean_size": 11.7}}}, {"quantity": "the electron barrier at the top electrode, with the polarisation pointing away from it, with HSE06's band edges, in eV", "methods_and_checks": ["Each is a shorted, periodic stack at 0 K, relaxed in r²SCAN+rVV10 in VASP from one domain, with interfaces that the learned potential PET-MAD proposed. The other methods are single points on that structure. The electrodes are strained onto the film, by amounts and in cells that can differ between members. An alloy is one ordered arrangement. A stack with an electrode of pure Fe, Co or Ni has collinear spin, and any other has no spin, even if it's magnetic. A barrier is the distance from the Fermi level to the film's band edge, extrapolated to its outermost cations along the straight line of the electrostatic potential at its middle's atoms, whose slope is the field. In a polar (001) fluorite that line is fitted with a tail from each face, which falls to 31% a plane, so its field is the one that the middle would have without the faces' distortions. The values with HSE06's edges are r²SCAN+rVV10's, moved by HSE06's shift of the edge in the film's bulk, so for one bulk their changes are r²SCAN+rVV10's own. These ideal interfaces miss our marks against measured ones, which are rough, oxidised and full of defects. Our 52 barriers with HSE06's edges are a mean of 0.6 eV (28%) off, counting three that we couldn't calculate as wholly wrong, and their changes between electrodes 0.47 eV (94%), with 71% of signs right. In GaN the Fermi level always came out too near the valence band, by up to 1.2 eV. In our own tests, HSE06 in the whole stack differed from its edges alone by a mean of 0.15 eV, and by up to 0.7 (25%). An electrode twice as thick moved two stacks' barriers by up to 0.07 eV (3%), and Quantum ESPRESSO matched VASP's PBEsol barriers to a mean of 0.01 eV (under 1%). Faces of nearly the same energy can have very different barriers, and the search can miss a lower one. Between HfO₂, Hf₀.₅Zr₀.₅O₂ and ZrO₂ on one electrode, beyond the usual shift between those films, 30% of the barriers differed by over 0.25 eV (14% of their mean), and the worst by 2.5 eV, which can reverse the change on switching. So such a difference may come from the face that was found, and not from the film or electrode."], "members": [{"member": "Pt(001)", "note": "Its cell has 15 Å², with an electrode strained by up to 0%.", "HSE06's edges on r²SCAN+rVV10's line-up": 0.9}, {"member": "RuO₂-ended SrRuO₃(001)", "note": "Its cell has 15 Å², with an electrode strained by up to 0%. It has doubts on spin and carriers that may spill into the film in r²SCAN+rVV10.", "HSE06's edges on r²SCAN+rVV10's line-up": 1.58}]}, {"quantity": "the electron barrier at the top electrode, with the polarisation pointing away from it, in eV", "methods_and_checks": ["Each is a shorted, periodic stack at 0 K, relaxed in r²SCAN+rVV10 in VASP from one domain, with interfaces that the learned potential PET-MAD proposed. The other methods are single points on that structure. The electrodes are strained onto the film, by amounts and in cells that can differ between members. An alloy is one ordered arrangement. A stack with an electrode of pure Fe, Co or Ni has collinear spin, and any other has no spin, even if it's magnetic. A barrier is the distance from the Fermi level to the film's band edge, extrapolated to its outermost cations along the straight line of the electrostatic potential at its middle's atoms, whose slope is the field. In a polar (001) fluorite that line is fitted with a tail from each face, which falls to 31% a plane, so its field is the one that the middle would have without the faces' distortions. These ideal interfaces miss our marks against measured ones, which are rough, oxidised and full of defects. Our 52 barriers with HSE06's edges are a mean of 0.6 eV (28%) off, counting three that we couldn't calculate as wholly wrong, and their changes between electrodes 0.47 eV (94%), with 71% of signs right. In GaN the Fermi level always came out too near the valence band, by up to 1.2 eV. In our own tests, HSE06 in the whole stack differed from its edges alone by a mean of 0.15 eV, and by up to 0.7 (25%). An electrode twice as thick moved two stacks' barriers by up to 0.07 eV (3%), and Quantum ESPRESSO matched VASP's PBEsol barriers to a mean of 0.01 eV (under 1%). Faces of nearly the same energy can have very different barriers, and the search can miss a lower one. Between HfO₂, Hf₀.₅Zr₀.₅O₂ and ZrO₂ on one electrode, beyond the usual shift between those films, 30% of the barriers differed by over 0.25 eV (14% of their mean), and the worst by 2.5 eV, which can reverse the change on switching. So such a difference may come from the face that was found, and not from the film or electrode."], "members": [{"member": "Pt(001)", "note": "Its cell has 15 Å², with an electrode strained by up to 0%.", "r²SCAN+rVV10": 0.5, "PBEsol": 0.37, "LDA": 0.32, "RPBE": 0.4, "TASK": 0.65}, {"member": "RuO₂-ended SrRuO₃(001)", "note": "Its cell has 15 Å², with an electrode strained by up to 0%. It has doubts on spin and carriers that may spill into the film in r²SCAN+rVV10.", "r²SCAN+rVV10": 1.18, "PBEsol": 0.86, "LDA": 0.82, "RPBE": 0.95, "TASK": 1.39}], "agreement": {"margin": 0.05, "all methods": {"on_each_member's_sign": {"agree": 2, "disagree": 0}, "on_each_pair's_order": {"agree": 1, "disagree": 0}}, "PBEsol against r²SCAN+rVV10": {"on_each_member's_sign": {"agree": 2, "disagree": 0}, "on_each_pair's_order": {"agree": 1, "disagree": 0}, "mean_difference": -0.225, "mean_absolute_difference_as_percent_of_the_mean_size": 26.8, "mean_absolute_difference_in_changes_between_members_as_percent_of_their_mean_size": 27.9}, "LDA against r²SCAN+rVV10": {"on_each_member's_sign": {"agree": 2, "disagree": 0}, "on_each_pair's_order": {"agree": 1, "disagree": 0}, "mean_difference": -0.27, "mean_absolute_difference_as_percent_of_the_mean_size": 32.1, "mean_absolute_difference_in_changes_between_members_as_percent_of_their_mean_size": 26.5}, "RPBE against r²SCAN+rVV10": {"on_each_member's_sign": {"agree": 2, "disagree": 0}, "on_each_pair's_order": {"agree": 1, "disagree": 0}, "mean_difference": -0.165, "mean_absolute_difference_as_percent_of_the_mean_size": 19.6, "mean_absolute_difference_in_changes_between_members_as_percent_of_their_mean_size": 19.1}, "TASK against r²SCAN+rVV10": {"on_each_member's_sign": {"agree": 2, "disagree": 0}, "on_each_pair's_order": {"agree": 1, "disagree": 0}, "mean_difference": 0.18, "mean_absolute_difference_as_percent_of_the_mean_size": 21.4, "mean_absolute_difference_in_changes_between_members_as_percent_of_their_mean_size": 8.8}}}, {"quantity": "the upward polarisation in the film's middle, as a share of the bulk's at the same strain, after relaxing from the upward state", "methods_and_checks": ["Each is a shorted, periodic stack at 0 K, relaxed in r²SCAN+rVV10 in VASP from one domain, with interfaces that the learned potential PET-MAD proposed. The other methods are single points on that structure. The electrodes are strained onto the film, by amounts and in cells that can differ between members. An alloy is one ordered arrangement. A stack with an electrode of pure Fe, Co or Ni has collinear spin, and any other has no spin, even if it's magnetic. The barriers' changes on switching also miss our mark. Eight are a mean of 0.7 eV (130%) from measured ones, which is worse than guessing no change. SrRuO₃'s screening length on BaTiO₃ is 2.1 and 3.4 times two measured ones. An electrode twice as thick moved two stacks' changes by 0.05 eV (14 and 10%). Faces of nearly the same energy can have very different barriers, and the search can miss a lower one. Between HfO₂, Hf₀.₅Zr₀.₅O₂ and ZrO₂ on one electrode, beyond the usual shift between those films, 30% of the barriers differed by over 0.25 eV (14% of their mean), and the worst by 2.5 eV, which can reverse the change on switching. So such a difference may come from the face that was found, and not from the film or electrode."], "members": [{"member": "Pt(001)", "note": "Its cell has 15 Å², with an electrode strained by up to 0%.", "r²SCAN+rVV10": 1.09}, {"member": "RuO₂-ended SrRuO₃(001)", "note": "Its cell has 15 Å², with an electrode strained by up to 0%. It has doubts on spin and carriers that may spill into the film in r²SCAN+rVV10.", "r²SCAN+rVV10": 0.71}]}, {"quantity": "the top electrode's electron barrier with the polarisation pointing away from it, less that with it pointing towards it, in eV", "methods_and_checks": ["Each is a shorted, periodic stack at 0 K, relaxed in r²SCAN+rVV10 in VASP from one domain, with interfaces that the learned potential PET-MAD proposed. The other methods are single points on that structure. The electrodes are strained onto the film, by amounts and in cells that can differ between members. An alloy is one ordered arrangement. A stack with an electrode of pure Fe, Co or Ni has collinear spin, and any other has no spin, even if it's magnetic. A barrier is the distance from the Fermi level to the film's band edge, extrapolated to its outermost cations along the straight line of the electrostatic potential at its middle's atoms, whose slope is the field. In a polar (001) fluorite that line is fitted with a tail from each face, which falls to 31% a plane, so its field is the one that the middle would have without the faces' distortions. A cubic electrode on a perovskite starts from one registry in both polarities, and otherwise each polarity has its own lowest interfaces. A change in their bonding can outweigh the imperfect screening, and reverse the sign. The barriers' changes on switching also miss our mark. Eight are a mean of 0.7 eV (130%) from measured ones, which is worse than guessing no change. SrRuO₃'s screening length on BaTiO₃ is 2.1 and 3.4 times two measured ones. An electrode twice as thick moved two stacks' changes by 0.05 eV (14 and 10%). Faces of nearly the same energy can have very different barriers, and the search can miss a lower one. Between HfO₂, Hf₀.₅Zr₀.₅O₂ and ZrO₂ on one electrode, beyond the usual shift between those films, 30% of the barriers differed by over 0.25 eV (14% of their mean), and the worst by 2.5 eV, which can reverse the change on switching. So such a difference may come from the face that was found, and not from the film or electrode."], "members": [{"member": "Pt(001)", "note": "Its cell has 15 Å², with an electrode strained by up to 0%.", "r²SCAN+rVV10": -0.46, "PBEsol": -0.42, "LDA": -0.38, "RPBE": -0.41, "TASK": -0.5}, {"member": "RuO₂-ended SrRuO₃(001)", "note": "Its cell has 15 Å², with an electrode strained by up to 0%. It has doubts on spin and carriers that may spill into the film in r²SCAN+rVV10.", "r²SCAN+rVV10": 0.99, "PBEsol": 0.88, "LDA": 0.88, "RPBE": 0.91, "TASK": 1.09}], "agreement": {"margin": 0.05, "all methods": {"on_each_member's_sign": {"agree": 2, "disagree": 0}, "on_each_pair's_order": {"agree": 1, "disagree": 0}}, "PBEsol against r²SCAN+rVV10": {"on_each_member's_sign": {"agree": 2, "disagree": 0}, "on_each_pair's_order": {"agree": 1, "disagree": 0}, "mean_difference": -0.035, "mean_absolute_difference_as_percent_of_the_mean_size": 10.3, "mean_absolute_difference_in_changes_between_members_as_percent_of_their_mean_size": 10.3}, "LDA against r²SCAN+rVV10": {"on_each_member's_sign": {"agree": 2, "disagree": 0}, "on_each_pair's_order": {"agree": 1, "disagree": 0}, "mean_difference": -0.015, "mean_absolute_difference_as_percent_of_the_mean_size": 13.1, "mean_absolute_difference_in_changes_between_members_as_percent_of_their_mean_size": 13.1}, "RPBE against r²SCAN+rVV10": {"on_each_member's_sign": {"agree": 2, "disagree": 0}, "on_each_pair's_order": {"agree": 1, "disagree": 0}, "mean_difference": -0.015, "mean_absolute_difference_as_percent_of_the_mean_size": 9.0, "mean_absolute_difference_in_changes_between_members_as_percent_of_their_mean_size": 9.0}, "TASK against r²SCAN+rVV10": {"on_each_member's_sign": {"agree": 2, "disagree": 0}, "on_each_pair's_order": {"agree": 1, "disagree": 0}, "mean_difference": 0.03, "mean_absolute_difference_as_percent_of_the_mean_size": 9.7, "mean_absolute_difference_in_changes_between_members_as_percent_of_their_mean_size": 9.7}}}, {"quantity": "the top electrode's effective screening length, in Å", "methods_and_checks": ["Each is a shorted, periodic stack at 0 K, relaxed in r²SCAN+rVV10 in VASP from one domain, with interfaces that the learned potential PET-MAD proposed. The other methods are single points on that structure. The electrodes are strained onto the film, by amounts and in cells that can differ between members. An alloy is one ordered arrangement. A stack with an electrode of pure Fe, Co or Ni has collinear spin, and any other has no spin, even if it's magnetic. A barrier is the distance from the Fermi level to the film's band edge, extrapolated to its outermost cations along the straight line of the electrostatic potential at its middle's atoms, whose slope is the field. In a polar (001) fluorite that line is fitted with a tail from each face, which falls to 31% a plane, so its field is the one that the middle would have without the faces' distortions. The effective screening length is ε₀ times the barrier's change on switching, over the displacement field's. A cubic electrode on a perovskite starts from one registry in both polarities, and otherwise each polarity has its own lowest interfaces. A change in their bonding can outweigh the imperfect screening, and reverse the sign. The barriers' changes on switching also miss our mark. Eight are a mean of 0.7 eV (130%) from measured ones, which is worse than guessing no change. SrRuO₃'s screening length on BaTiO₃ is 2.1 and 3.4 times two measured ones. An electrode twice as thick moved two stacks' changes by 0.05 eV (14 and 10%). Faces of nearly the same energy can have very different barriers, and the search can miss a lower one. Between HfO₂, Hf₀.₅Zr₀.₅O₂ and ZrO₂ on one electrode, beyond the usual shift between those films, 30% of the barriers differed by over 0.25 eV (14% of their mean), and the worst by 2.5 eV, which can reverse the change on switching. So such a difference may come from the face that was found, and not from the film or electrode."], "members": [{"member": "Pt(001)", "note": "Its cell has 15 Å², with an electrode strained by up to 0%.", "r²SCAN+rVV10": -0.047}, {"member": "RuO₂-ended SrRuO₃(001)", "note": "Its cell has 15 Å², with an electrode strained by up to 0%. It has doubts on spin and carriers that may spill into the film in r²SCAN+rVV10.", "r²SCAN+rVV10": 0.165}]}, {"quantity": "the field along the polarisation, in MV/cm", "methods_and_checks": ["Each is a shorted, periodic stack at 0 K, relaxed in r²SCAN+rVV10 in VASP from one domain, with interfaces that the learned potential PET-MAD proposed. The other methods are single points on that structure. The electrodes are strained onto the film, by amounts and in cells that can differ between members. An alloy is one ordered arrangement. A stack with an electrode of pure Fe, Co or Ni has collinear spin, and any other has no spin, even if it's magnetic. A barrier is the distance from the Fermi level to the film's band edge, extrapolated to its outermost cations along the straight line of the electrostatic potential at its middle's atoms, whose slope is the field. In a polar (001) fluorite that line is fitted with a tail from each face, which falls to 31% a plane, so its field is the one that the middle would have without the faces' distortions. A cubic electrode on a perovskite starts from one registry in both polarities, and otherwise each polarity has its own lowest interfaces. A change in their bonding can outweigh the imperfect screening, and reverse the sign. The barriers' changes on switching also miss our mark. Eight are a mean of 0.7 eV (130%) from measured ones, which is worse than guessing no change. SrRuO₃'s screening length on BaTiO₃ is 2.1 and 3.4 times two measured ones. An electrode twice as thick moved two stacks' changes by 0.05 eV (14 and 10%). Faces of nearly the same energy can have very different barriers, and the search can miss a lower one. Between HfO₂, Hf₀.₅Zr₀.₅O₂ and ZrO₂ on one electrode, beyond the usual shift between those films, 30% of the barriers differed by over 0.25 eV (14% of their mean), and the worst by 2.5 eV, which can reverse the change on switching. So such a difference may come from the face that was found, and not from the film or electrode."], "members": [{"member": "Pt(001)", "note": "Its cell has 15 Å², with an electrode strained by up to 0%.", "r²SCAN+rVV10": 1.4, "PBEsol": 1.27, "LDA": 1.13, "RPBE": 1.23, "TASK": 1.52}, {"member": "RuO₂-ended SrRuO₃(001)", "note": "Its cell has 15 Å², with an electrode strained by up to 0%. It has doubts on spin and carriers that may spill into the film in r²SCAN+rVV10.", "r²SCAN+rVV10": -3.03, "PBEsol": -2.71, "LDA": -2.71, "RPBE": -2.8, "TASK": -3.35}], "agreement": {"margin": 0.3, "all methods": {"on_each_member's_sign": {"agree": 2, "disagree": 0}, "on_each_pair's_order": {"agree": 1, "disagree": 0}}, "PBEsol against r²SCAN+rVV10": {"on_each_member's_sign": {"agree": 2, "disagree": 0}, "on_each_pair's_order": {"agree": 1, "disagree": 0}, "mean_difference": 0.095, "mean_absolute_difference_as_percent_of_the_mean_size": 10.2, "mean_absolute_difference_in_changes_between_members_as_percent_of_their_mean_size": 10.2}, "LDA against r²SCAN+rVV10": {"on_each_member's_sign": {"agree": 2, "disagree": 0}, "on_each_pair's_order": {"agree": 1, "disagree": 0}, "mean_difference": 0.025, "mean_absolute_difference_as_percent_of_the_mean_size": 13.3, "mean_absolute_difference_in_changes_between_members_as_percent_of_their_mean_size": 13.3}, "RPBE against r²SCAN+rVV10": {"on_each_member's_sign": {"agree": 2, "disagree": 0}, "on_each_pair's_order": {"agree": 1, "disagree": 0}, "mean_difference": 0.03, "mean_absolute_difference_as_percent_of_the_mean_size": 9.0, "mean_absolute_difference_in_changes_between_members_as_percent_of_their_mean_size": 9.0}, "TASK against r²SCAN+rVV10": {"on_each_member's_sign": {"agree": 2, "disagree": 0}, "on_each_pair's_order": {"agree": 1, "disagree": 0}, "mean_difference": -0.1, "mean_absolute_difference_as_percent_of_the_mean_size": 9.9, "mean_absolute_difference_in_changes_between_members_as_percent_of_their_mean_size": 9.9}}}]}